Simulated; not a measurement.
{"fragment": "CCH2CH2C", "formula": "C4H4", "face": "Ir(111)", "about": "Part of a network of reactions for the thermal atomic layer deposition of Ir on itself. The slab was cut from the crystal at rev-vdW-DF2's lattice (a = 3.859 Å), and is 11.1 Å thick, with its lowest 67% of atoms held. In rev-vdW-DF2's tests of this slab with Cl, CO and an adatom, a finer k-mesh than the energies' moved an energy of adsorption by up to 0.02 eV (1.0%), a wider cell (where the site was the same) by 0.05 eV (2.3%), and more held layers by 0.06 eV (2.9%), where the percentages are of those energies' mean size.", "method": "Plane-wave PAW DFT. rev-vdW-DF2 made the structures and vibrations, from starts that learned potentials proposed, and r²SCAN+rVV10, optB88-vdW and RPBE are single points on those structures. optB88-vdW is close kin to rev-vdW-DF2, so their agreement shows little, and RPBE has no dispersion, so it binds large fragments too weakly. A star marks what is adsorbed. Each fragment is alone in its cell on a clean face, where a film that grows is crowded and rough. Energies are electronic, with no zero-point energy unless they say so. The slab is Ir96, with its lowest 64 atoms held, in a cell of 1.03 nm² by 27.5 Å, with a dipole correction. Its k-mesh is 2×2 shifted for structures and 3×3 shifted for energies, which are extrapolated from a Gaussian smearing of 0.2 eV. Each energy had a search for lower electronic states. rev-vdW-DF2's also tested for a magnet, and the other methods have spin only where it found one. Free molecules and solids were relaxed in rev-vdW-DF2 too, in cells and meshes of their own, and each method has one cutoff for them and the slab. Atoms count as bonded within 1.22 times the sum of their covalent radii plus 0.1 Å, and hollows of different stacking aren't told apart. Wavenumbers are with the slab held still, so by the reduced mass the stretch of a bond to one of its atoms is too low, by up to about half where that atom is much the lighter.", "search": "The learned potential PET-MAD relaxed 112 starts, which were made by docking it at random sites. It then tried 64 changes to the lowest. Another learned potential relaxed 144 more starts. DFT relaxed 2 of the proposed structures.", "known_errors": ["Against 9 binding energies of H, O and small molecules on Ru, Rh and Ir, derived from measurements, the mean absolute error was 0.33 eV (29% of the mean size) in rev-vdW-DF2, 0.49 (43%) in r²SCAN+rVV10, 0.33 (29%) in optB88-vdW and 0.29 (25%) in RPBE. In rev-vdW-DF2, all of them were too strong. RPBE's error is mostly that of NH₃ and two alkanes, which it binds too weakly or not at all. In rev-vdW-DF2, 7 differences between them of over 0.2 eV (0.61 on average) were 25% off, and 100% had the right sign. So rev-vdW-DF2 missed our pass mark (0.2 eV and 25%, with differences under 50% off and 85% right in sign). Trends between faces are barely tested. No measured case had a halogen, a precursor or a large ligand, or was on Mo or a compound.", "A random 75 early fragments were searched again, about three times as hard and from another seed. In rev-vdW-DF2 that found a state over 0.1 eV lower (3% of a mean formation energy) in 6 of them, by at most 0.8 eV. The larger ones among them had had about 50 to 65 starts on PET-MAD, where later ones have 112."], "first_starts_that_became_something_else_on_PET-MAD": {"CCH2CHC* + H*": 14, "CHCHCH2C*": 4, "CHCCH2C* + H*": 2}, "formation_energy_eV": {"reaction": "4 CH4(g) → CCH2CH2C* + 6 H2(g)", "rev-vdW-DF2": 2.62, "r²SCAN+rVV10": 2.92, "optB88-vdW": 2.77, "RPBE": 4.03, "range": "1.41 eV, 46% of their mean size (0.30 eV without RPBE)", "signs": "agree"}, "in_rev-vdW-DF2": {"bonded": "C to 3 Ir (×2)", "bonds_to_the_slab_Å": {"C1–Ir(s)": [2.03, 2.03, 2.04], "C8–Ir(s)": [2.02, 2.04, 2.04]}, "own_bonds_Å": {"C1–C2": 1.51, "C2–H3": 1.1, "C2–H4": 1.1, "C2–C5": 1.58, "C5–H6": 1.1, "C5–H7": 1.1, "C5–C8": 1.51}, "bader_charge_e": -0.47, "bader_charges_e": {"C1": -0.36, "C2": 0.06, "H3": 0.04, "H4": 0.04, "C5": 0.06, "H6": 0.04, "H7": 0.04, "C8": -0.36}, "work_function_eV": {"clean": 5.75, "with_it": 4.98}, "d_band_centre_of_the_bonded_atoms_when_clean_eV": -2.13, "largest_move_of_a_slab_atom_Å": 0.15, "wavenumbers_cm-1": "123 163 235 410 417 434 468 561 676 756 869 933 1044 1067 1115 1165 1186 1259 1395 1409 2931 2938 2966 2982", "poses_and_their_eV_above_it_on_the_structures_mesh": [["C to 3 Ir (×2)", 0.0], ["C to 3 Ir (×2)", 0.14]], "structure_Å": "C1 0.00 0.00 1.32; C2 0.24 -0.45 2.74; H3 -0.72 -0.55 3.28; H4 0.84 0.31 3.25; C5 1.02 -1.82 2.74; H6 0.45 -2.60 3.28; H7 1.98 -1.69 3.27; C8 1.30 -2.26 1.32; Ir(s) -1.43 -0.72 0.08; Ir(s) 1.40 -0.69 0.02; Ir(s) -0.01 1.67 0.14; Ir(s) -0.05 -3.11 0.08; Ir(s) 2.75 -3.09 0.15"}, "run_times": ["a search for a fragment's poses with the learned potential PET-MAD (104 atoms): 785 s on 16 vCPUs (AMD EPYC).", "relaxations with a learned potential, and not DFT (104 atoms): 7 s on one shared H100.", "rev-vdW-DF2 relaxation of a slab, 3 runs (96 to 104 atoms): 58 to 134 s each on 16 vCPUs (AMD EPYC).", "rev-vdW-DF2 single point on a slab, with a search for lower electronic states, 3 runs (96 to 104 atoms): 30 to 569 s each on 16 vCPUs (AMD EPYC).", "r²SCAN+rVV10 single point on a slab, with a search for lower electronic states, 2 runs (96 to 104 atoms): 206 to 302 s each on 16 vCPUs (AMD EPYC).", "optB88-vdW single point on a slab, with a search for lower electronic states, 2 runs (96 to 104 atoms): 52 to 102 s each on 16 vCPUs (AMD EPYC).", "RPBE single point on a slab, with a search for lower electronic states, 2 runs (96 to 104 atoms): 39 to 81 s each on 16 vCPUs (AMD EPYC).", "rev-vdW-DF2 force constants of an adsorbate by finite differences in the DFT code, 2 runs (104 atoms): 723 to 831 s each on 16 vCPUs (AMD EPYC)."]}